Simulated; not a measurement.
{"title": "H₂O breaking the Si–Si back bond of (*Si)₂Si(OH)₂, with a second H₂O as the proton's relay, on Si(100)-(2×1), with one H on each dimer atom (after 1 H₂O)", "sort": "cleavage of a back bond", "process": "chemical etching, by neutral molecules or atoms in a vacuum, with no ions, light or solvent", "equation": "(*Si)₂Si(OH)₂ + H₂O(g) + H₂O(g) → (*Si)Si(OH)₃ + *SiH + H₂O(g)", "notation": "A star marks an atom that is bound to the rest of the solid, a dot a dangling bond, and (g) one molecule or atom in the gas.", "surface": "Si(100)-(2×1), with one H on each dimer atom. On the reacting Si atom, OH took the place of H. The surface had already been through (*Si)₂(*SiH)Si(OH) + H₂O(g) → (*Si)₂Si(OH)₂ + *SiH₂. Each earlier step gave the lowest such product that a search found, whatever its barrier.", "molecules": ["H₂O, water"], "series": [{"series": "A molecule breaks one of a surface atom's bonds (the etchant: H₂O; the surface: Si(100)-(2×1), with one H on each dimer atom; the site: 1; the bond: to *Si (a back bond); the atom's end groups: (OH)₂; the atom's bonds to the solid: 2; the earlier steps: 1 × H₂O)", "what_changes": "the proton's relay", "here": "H₂O"}, {"series": "A molecule breaks one of a surface atom's bonds (the etchant: H₂O; the proton's relay: H₂O; the atom's end groups: (OH)₂; the atom's bonds to the solid: 2; the earlier steps: 1 × H₂O; the kind of bond: one to the solid)", "what_changes": "the surface and its site, and where an atom has unlike bonds the one that breaks", "here": "Si(100)-(2×1), with one H on each dimer atom; site 1; (*Si)₂Si(OH)₂; bond to *Si (a back bond)"}, {"series": "A molecule breaks one of a surface atom's bonds (the etchant: H₂O; the proton's relay: H₂O; the surface: Si(100)-(2×1), with one H on each dimer atom; the site: 1; the atom's end groups at first: (OH); the kind of bond: one to the solid; the earlier steps' gas: H₂O)", "what_changes": "the number of earlier steps on that atom, and where an atom has unlike bonds the one that breaks", "here": "1, (*Si)₂Si(OH)₂, bond to *Si (a back bond)"}], "method": {"slab": "The slab was cut from the bulk crystal, with 7 atomic layers and an H-capped back. The lowest 2 layers and their H are held. For this record DFT relaxed all but the 32 held atoms of the slab's 84 (Si₅₆H₂₆O₂), in a periodic cell of 10.87 by 10.87 Å at 90° (1.18 nm²) that is 27.5 Å high.", "dft": "Plane-wave PAW DFT, with a cutoff of 540 eV (around which the plane waves fade out), a 2×2 mesh of k-points shifted from Γ by 0.5 and 0.5 of a step, Gaussian smearing of 0.01 eV and a dipole correction. Each gas is one molecule in a box, at the same cutoff. Structures were converged on r²SCAN+rVV10's own forces, to 0.03 eV/Å unless a doubt says otherwise, by our optimiser, in which a learned potential only chooses the next point. Each energy is then a single point with a search for lower electronic states, magnetic ones included. The values in HSE06-D3(BJ), rev-vdW-DF2 and RPBE are such single points on r²SCAN+rVV10's structures, and not those methods' own minima or saddles. RPBE has no dispersion term, so can put a state that dispersion binds, as it does a large adsorbed molecule, far too high.", "search": "Paths were searched with the potential PET-MAD (PET-MAD-S 1.6, learned from r²SCAN without spin), with D3(BJ) added. From 2 choices of reacting atoms it relaxed 200 poses with the bonds half made, tried to climb from 31 of them to saddles, and drove the bonds from 42 other starts, and found 2 paths, repeats included. 3 of the lowest paths were then tried in DFT. The record gives one that runs downhill from the gas if there is one, and otherwise the lowest, preferring those without side reactions. Each saddle has a negative curvature in DFT, and was followed down on both sides. A lower path, or another reaction altogether, may exist. Any barrier between the gas and the path's start wasn't searched for in DFT. Beside those counts, a second search from 35 new starts, with another learned potential, offered DFT one further path. The lowest product was also sought by a second search, from new starts. Adsorbed forms were then sought again, by 236 relaxations on PET-MAD, this time also keeping those in which a proton passes to a base. DFT relaxed none of the new forms.", "clusters": "A value “on a cluster” is the slab's in HSE06-D3(BJ), plus the named method's less HSE06-D3(BJ)'s on H18O4Si6, which is cut from each structure around the reacting atoms, with H on its 11 cut bonds. A gas is its own cluster. Those runs are the DFT code's, all-electron and scalar-relativistic, with the functionals in x2c-TZVPPall with added diffuse functions, and with no counterpoise correction. CCSD(T) is on restricted Hartree–Fock orbitals, with a frozen core and frozen natural orbitals, in x2c-TZVPPall, and MP2 adds the step to x2c-QZVPPall with diffuse functions, without extrapolating. Whatever the cluster leaves out, such as most of a molecule's binding by dispersion, stays the hybrid's. As a test of the cut, the change from r²SCAN+rVV10 to HSE06-D3(BJ) in the barrier differs by 0.06 eV between cluster and slab, or 4% of that value.", "zero_point_terms": "They are harmonic, from the vibrations of 17 atoms at and around the reacting bonds, with all the others held.", "warnings": "The optimiser's points go through the program's interface for dynamics, which can warn of a trajectory's energy whenever the search jumps to an unrelated structure. A real change of electronic state at a given structure shows against its single point, and is then listed as a doubt."}, "known_errors": ["Where 17 saddles from the same search were set against experiments, mostly for small molecules on silicon and metals, r²SCAN+rVV10's energy from the gas was off by 0.38 eV on average (70% of their mean size), and too low in 16. Against seven measured activation energies of eliminations from silanes, halodisilanes and germanes in the gas, r²SCAN+rVV10 with zero-point terms was off by 0.18 eV on average (8%), and missed our mark on the changes between like reactions (0.28 eV off, or about 100% of their mean size). On those molecules ωB97M-V (7%) and CCSD(T) (5%) met our marks. The highest step of one atom's removal didn't predict the measured activation energies of eight whole etches of Si and SiO₂, and missed our mark. Three of those, all by halogens or their atoms, had a stage for which no path to a stable product was found, and the other five were off by 0.8 eV on average (about 80%).", "In a random 44 steps with a whole barrier, a harder search from another seed moved that by a mean 0.04 eV (3%), and lowered no highest saddle by over 0.05 eV, but in two it found only a barrier 0.3 or 0.5 eV (5 or 48%) higher. Of eight with a partial or stray path, it lowered one by 1.05 eV (75% of those barriers' mean). Of 11 with no barrier, it gave a saddle in one. ", "Energies are electronic ones, extrapolated to no smearing, with no zero-point, thermal or entropy terms and no spin–orbit coupling. They hold for this slab and coverage, and the slab's size wasn't varied for this case.", "A lower adsorbed form may still lie nearby. ", "A surface that earlier steps prepared may not be in its lowest form. "], "doubts": ["This is the flat monohydride, whereas a wafer that was last cleaned in HF is rougher and richer in H."], "reacting_bonds": {"mechanism_searched": "The reacting Si atom gains OH, and the Si atom from which it parts gains H. The proton goes by way of a second H₂O, which takes it and gives up one of its own.", "site_and_mechanism": "by a relay", "bonds_to_form": ["Si49–O85", "O88–H86", "Si48–H89"], "bonds_to_break": ["O85–H86", "O88–H89", "Si49–Si48"]}, "outcome": "One saddle was found on the path.", "values": [{"quantity": "barrier", "definition": "The energy of the saddle less that of the adsorbed complex. The path itself starts 0.38 eV above the latter, and no barrier between those two was calculated.", "eV": {"r²SCAN+rVV10": 1.41, "CCSD(T) on a cluster": 1.58, "HSE06-D3(BJ)": 1.47, "rev-vdW-DF2": 1.48, "RPBE": 1.8, "ωB97M-V on a cluster": 1.45}, "agreement": "The slab's 3 methods with dispersion span 0.07 eV, or 5% of r²SCAN+rVV10's value.", "zero_point_term_to_add_eV": {"r²SCAN+rVV10": -0.03}}, {"quantity": "saddle's energy from the gas", "definition": "The energy of the saddle less that of the reactants apart. It's negative where the saddle lies below the gas's level.", "eV": {"r²SCAN+rVV10": 0.35, "CCSD(T) on a cluster": 0.63, "HSE06-D3(BJ)": 0.46, "rev-vdW-DF2": 0.48, "RPBE": 1.38, "ωB97M-V on a cluster": 0.47}, "agreement": "The slab's 3 methods with dispersion agree on the sign, and span 0.13 eV, or 37% of r²SCAN+rVV10's value. RPBE, without dispersion, has the same sign as r²SCAN+rVV10.", "zero_point_term_to_add_eV": {"r²SCAN+rVV10": 0.18}}, {"quantity": "reverse barrier", "definition": "The energy of the saddle less that of the path's end.", "eV": {"r²SCAN+rVV10": 1.55, "CCSD(T) on a cluster": 1.74, "HSE06-D3(BJ)": 1.42, "rev-vdW-DF2": 1.46, "RPBE": 1.59, "ωB97M-V on a cluster": 1.68}, "agreement": "The slab's 3 methods with dispersion span 0.13 eV, or 8% of r²SCAN+rVV10's value.", "zero_point_term_to_add_eV": {"r²SCAN+rVV10": 0.08}}, {"quantity": "adsorption energy", "definition": "The energy of the adsorbed complex less that of the reactants apart. It's negative where the gas binds, before it reacts. Only places near the reacting sites were searched.", "eV": {"r²SCAN+rVV10": -1.06, "CCSD(T) on a cluster": -0.95, "HSE06-D3(BJ)": -1.01, "rev-vdW-DF2": -1.0, "RPBE": -0.42, "ωB97M-V on a cluster": -0.97}, "agreement": "The slab's 3 methods with dispersion agree on the sign, and span 0.06 eV, or 6% of r²SCAN+rVV10's value. RPBE, without dispersion, has the same sign as r²SCAN+rVV10.", "zero_point_term_to_add_eV": {"r²SCAN+rVV10": 0.21}}, {"quantity": "reaction energy", "definition": "The energy of the products apart less that of the reactants apart. It's negative where the step releases energy. The surface after was relaxed from this path's end, and may not be in its lowest form.", "eV": {"r²SCAN+rVV10": -0.91, "CCSD(T) on a cluster": -0.88, "HSE06-D3(BJ)": -0.73, "rev-vdW-DF2": -0.77, "RPBE": -0.29, "ωB97M-V on a cluster": -0.96}, "agreement": "The slab's 3 methods with dispersion agree on the sign, and span 0.18 eV, or 20% of r²SCAN+rVV10's value. RPBE, without dispersion, has the same sign as r²SCAN+rVV10.", "zero_point_term_to_add_eV": {"r²SCAN+rVV10": 0.03}}, {"quantity": "reaction energy before anything leaves", "definition": "The energy of the path's end less that of the reactants apart. In r²SCAN+rVV10 the path's end lies 0.18 eV above the lowest adsorbed product found.", "eV": {"CCSD(T) on a cluster": -1.11, "HSE06-D3(BJ)": -0.96, "rev-vdW-DF2": -0.98, "RPBE": -0.21, "ωB97M-V on a cluster": -1.21}, "zero_point_term_to_add_eV": {"r²SCAN+rVV10": 0.11}}, {"quantity": "desorption energy of what leaves", "definition": "The energy of the products apart less that of the path's end. It includes the surface's relaxation afterwards, and no barrier to it was searched for. In r²SCAN+rVV10 the path's end lies 0.18 eV above the lowest adsorbed product found.", "eV": {"r²SCAN+rVV10": 0.3, "CCSD(T) on a cluster": 0.23, "HSE06-D3(BJ)": 0.23, "rev-vdW-DF2": 0.22, "RPBE": -0.08, "ωB97M-V on a cluster": 0.25}, "agreement": "The slab's 3 methods with dispersion agree on the sign, and span 0.08 eV, or 27% of r²SCAN+rVV10's value. RPBE, without dispersion, has the opposite sign to r²SCAN+rVV10.", "zero_point_term_to_add_eV": {"r²SCAN+rVV10": -0.08}}, {"quantity": "reaction energy to the lowest adsorbed product found", "definition": "The energy of a lower form of the path's end less that of the reactants apart. DFT had met it in this case's searches, and relaxed it again, but no path to it is given. The atoms that are to leave lie up to 1.5 Å from their places at the path's end, and the others up to 1.7 Å. No bond's length differs by over 15%.", "eV": {"r²SCAN+rVV10": -1.38, "HSE06-D3(BJ)": -1.16, "rev-vdW-DF2": -1.19, "RPBE": -0.45}, "agreement": "The slab's 3 methods with dispersion agree on the sign, and span 0.22 eV, or 16% of r²SCAN+rVV10's value. RPBE, without dispersion, has the same sign as r²SCAN+rVV10.", "zero_point_term_to_add_eV": {"r²SCAN+rVV10": 0.13}}, {"quantity": "desorption energy from the lowest adsorbed product found", "definition": "The energy of the products apart less that of this adsorbed product. It includes the surface's relaxation afterwards, and no barrier to it was searched for. It ends at the path's own surface after the step.", "eV": {"r²SCAN+rVV10": 0.47, "HSE06-D3(BJ)": 0.43, "rev-vdW-DF2": 0.42, "RPBE": 0.16}, "agreement": "The slab's 3 methods with dispersion agree on the sign, and span 0.05 eV, or 11% of r²SCAN+rVV10's value. RPBE, without dispersion, has the same sign as r²SCAN+rVV10.", "zero_point_term_to_add_eV": {"r²SCAN+rVV10": -0.1}}], "rate_constants": {"about": "log₁₀ of rates in s⁻¹ over one saddle at one site, by harmonic transition-state theory. Each takes its method's energies, and r²SCAN+rVV10's quantum vibrations of the atoms that the zero-point terms cover, with those under 50 cm⁻¹ raised to that. The spread is that of the methods with dispersion. It isn't the whole error, since tunnelling, other paths, anharmonic motion and the other atoms' entropy are left out. None is given where a barrier is too low for the theory, or from a molecule that the method binds by under 3kT. They haven't been checked against measurements, and aren't rates of growth or etching.", "tables": [{"of": "From the adsorbed complex over the saddle. The molecule can desorb instead, so this doesn't rank gases by how readily they react.", "rates": [{"celsius": 25, "log10_per_second": {"r²SCAN+rVV10": -11.7, "CCSD(T) on a cluster": -14.6, "HSE06-D3(BJ)": -12.9, "rev-vdW-DF2": -12.9, "RPBE": -18.4, "ωB97M-V on a cluster": -12.4}, "spread_in_decades": 2.9}, {"celsius": 250, "log10_per_second": {"r²SCAN+rVV10": -2.0, "CCSD(T) on a cluster": -3.6, "HSE06-D3(BJ)": -2.6, "rev-vdW-DF2": -2.6, "RPBE": -5.8, "ωB97M-V on a cluster": -2.4}, "spread_in_decades": 1.6}, {"celsius": 600, "log10_per_second": {"r²SCAN+rVV10": 3.2, "CCSD(T) on a cluster": 2.2, "HSE06-D3(BJ)": 2.8, "rev-vdW-DF2": 2.7, "RPBE": null, "ωB97M-V on a cluster": 2.9}, "spread_in_decades": 1.0}]}, {"of": "Backwards from the path's end over the saddle. The molecule can desorb instead, so this doesn't rank gases by how readily they react.", "rates": [{"celsius": 25, "log10_per_second": {"r²SCAN+rVV10": -15.9, "CCSD(T) on a cluster": -19.1, "HSE06-D3(BJ)": -13.7, "rev-vdW-DF2": -14.4, "RPBE": null, "ωB97M-V on a cluster": -18.1}, "spread_in_decades": 5.4}, {"celsius": 250, "log10_per_second": {"r²SCAN+rVV10": -4.4, "CCSD(T) on a cluster": -6.3, "HSE06-D3(BJ)": -3.2, "rev-vdW-DF2": -3.6, "RPBE": null, "ωB97M-V on a cluster": -5.7}, "spread_in_decades": 3.1}]}]}, "notes": ["A separate search over sites and conformers found no product of this equation alone that lies more than 0.05 eV below this path's."], "states": {"about": "All of these are r²SCAN+rVV10's, unless a key names another method. An atom's number is its place in the cell, and a bonded neighbour is any atom within about 1.3 times the sum of the covalent radii, which at a saddle can be a mere contact. Energies count from the surface before the step, with any arriving gas far away. An imaginary wavenumber is from DFT's curvature along a direction that the optimiser's model gave, so its size is a lower limit. Stiff vibrations are the harmonic ones above 1300 cm⁻¹, of the atoms around the reacting bonds alone. Bader's charges are left out where their basins were doubtful, and on a slab with covalent bonds between like atoms, where their signs can mislead. Löwdin's are on another scale, and are too positive by the electrons that their orbitals miss, as their mean shows. A slab's gap and edges are those of the whole thin slab at its k-points, surface states and underside included, so they aren't the material's own. Those points omit Γ, so they can overstate even the slab's gap, and serve only to compare states. Where a molecule has no bound empty level, its LUMO is a state of its box. The dipole is the whole cell's, and is positive where its positive end is on top.", "in_order": [{"state": "the surface before the step", "is": "a minimum", "lengths_Å": {"Si49–Si48": 2.36}, "stiff_vibrations_per_cm": [2155, 3697, 3828], "bonded_neighbours_Å": {"Si48": "Si36 2.35, Si56 2.36, Si49 2.36, Si33 2.37", "Si49": "O82 1.64, O80 1.65, Si41 2.36, Si48 2.36"}, "loewdin_charges_e": {"Si48": -0.07, "Si49": 1.12, "mean of all atoms": 0.04}, "gap_eV": {"r²SCAN+rVV10": 1.68, "HSE06-D3(BJ)": 2.12}, "band_edges_from_the_vacuum_eV": {"r²SCAN+rVV10": {"highest_filled": -5.11, "lowest_empty": -3.44}, "HSE06-D3(BJ)": {"highest_filled": -5.37, "lowest_empty": -3.26}}, "dipole_e_Å": 0.09}, {"state": "the first arriving gas", "is": "a molecule of H₂O", "lengths_Å": {"O85–H86": 0.96}, "stiff_vibrations_per_cm": [1642, 3811, 3913], "bonded_neighbours_Å": {"O85": "H86 0.96, H87 0.96", "H86": "O85 0.96"}, "loewdin_charges_e": {"O85": -0.73, "H86": 0.43, "mean of all atoms": 0.04}, "homo_lumo_gap_eV": {"r²SCAN+rVV10": 7.22, "HSE06-D3(BJ)": 7.97}}, {"state": "the second arriving gas", "is": "a molecule of H₂O", "lengths_Å": {"O88–H89": 0.96}, "stiff_vibrations_per_cm": [1642, 3811, 3913], "bonded_neighbours_Å": {"O88": "H89 0.96, H90 0.96", "H89": "O88 0.96"}, "loewdin_charges_e": {"O88": -0.73, "H89": 0.43, "mean of all atoms": 0.04}, "homo_lumo_gap_eV": {"r²SCAN+rVV10": 7.22, "HSE06-D3(BJ)": 7.97}}, {"state": "the adsorbed complex", "is": "a minimum off the path, the lowest that was found with the gas whole, which may lie at another site", "energy_eV": -1.06, "lengths_Å": {"O88–H86": 1.76, "O85–H86": 0.98, "O88–H89": 0.98, "O85–H84": 1.69, "H89–O80": 1.82}, "bonded_neighbours_Å": {"O80": "H81 0.96, Si49 1.68", "H84": "O82 0.99", "O85": "H87 0.96, H86 0.98", "H86": "O85 0.98", "O88": "H90 0.96, H89 0.98", "H89": "O88 0.98"}, "loewdin_charges_e": {"O80": -0.74, "H84": 0.39, "O85": -0.7, "H86": 0.4, "O88": -0.7, "H89": 0.4, "mean of all atoms": 0.04}, "gap_eV": {"r²SCAN+rVV10": 1.71, "HSE06-D3(BJ)": 2.14}, "dipole_e_Å": 0.24}, {"state": "the path's start", "is": "a minimum", "energy_eV": -0.68, "lengths_Å": {"Si49–O85": 3.49, "O88–H86": 1.92, "Si48–H89": 4.7, "O85–H86": 0.97, "O88–H89": 0.96, "Si49–Si48": 2.35}}, {"state": "the saddle", "is": "a saddle", "energy_eV": 0.35, "lengths_Å": {"Si49–O85": 1.67, "O88–H86": 1.03, "Si48–H89": 2.47, "O85–H86": 1.52, "O88–H89": 1.01, "Si49–Si48": 3.66}, "angles_deg": {"H86–O85–Si49": 111, "Si48–Si49–O85": 64, "O85–H86–O88": 148, "H89–O88–H86": 98, "O88–H89–Si48": 145, "Si49–Si48–H89": 62}, "imaginary_wavenumber_per_cm": 101, "bonded_neighbours_Å": {"Si48": "Si36 2.34, Si56 2.36, Si33 2.39", "Si49": "O80 1.64, O85 1.67, O82 1.68, Si41 2.33", "O85": "H87 0.97, Si49 1.67", "H86": "O88 1.03", "O88": "H89 1.01, H90 1.02, H86 1.03", "H89": "O88 1.01"}, "loewdin_charges_e": {"Si48": -0.32, "Si49": 1.42, "O85": -0.72, "H86": 0.42, "O88": -0.5, "H89": 0.39, "mean of all atoms": 0.04}, "gap_eV": {"r²SCAN+rVV10": 1.18, "HSE06-D3(BJ)": 1.57}, "dipole_e_Å": 0.37}, {"state": "the path's end", "is": "a minimum", "lengths_Å": {"Si49–O85": 1.64, "O88–H86": 0.96, "Si48–H89": 1.48, "O85–H86": 2.43, "O88–H89": 3.15, "Si49–Si48": 3.85}, "stiff_vibrations_per_cm": [1666, 2184, 2194, 3731, 3736, 3824, 3836, 3844], "bonded_neighbours_Å": {"Si48": "H89 1.48, Si36 2.33, Si56 2.34, Si33 2.37", "Si49": "O85 1.64, O80 1.64, O82 1.65, Si41 2.36", "O85": "H87 0.97, Si49 1.64", "H86": "O88 0.96", "O88": "H86 0.96, H90 0.97", "H89": "Si48 1.48"}, "loewdin_charges_e": {"Si48": 0.17, "Si49": 1.48, "O85": -0.75, "H86": 0.41, "O88": -0.73, "H89": -0.08, "mean of all atoms": 0.04}, "gap_eV": {"r²SCAN+rVV10": 1.79, "HSE06-D3(BJ)": 2.23}, "dipole_e_Å": -0.08}, {"state": "the surface after the step", "is": "a minimum", "lengths_Å": {"Si49–O85": 1.64, "Si48–H89": 1.49, "Si49–Si48": 3.75}, "stiff_vibrations_per_cm": [2160, 2166, 3744, 3750, 3839], "bonded_neighbours_Å": {"Si48": "H89 1.49, Si36 2.33, Si56 2.34, Si33 2.37", "Si49": "O82 1.63, O85 1.64, O80 1.64, Si41 2.36", "O85": "H87 0.97, Si49 1.64", "H89": "Si48 1.49"}, "loewdin_charges_e": {"Si48": 0.18, "Si49": 1.49, "O85": -0.76, "H89": -0.09, "mean of all atoms": 0.04}, "gap_eV": {"r²SCAN+rVV10": 1.79, "HSE06-D3(BJ)": 2.23}, "band_edges_from_the_vacuum_eV": {"r²SCAN+rVV10": {"highest_filled": -5.31, "lowest_empty": -3.51}, "HSE06-D3(BJ)": {"highest_filled": -5.57, "lowest_empty": -3.34}}, "dipole_e_Å": 0.0}, {"state": "the leaving gas", "is": "a molecule of H₂O", "lengths_Å": {"O88–H86": 0.96}, "stiff_vibrations_per_cm": [1642, 3811, 3913], "bonded_neighbours_Å": {"H86": "O88 0.96", "O88": "H90 0.96, H86 0.96"}, "loewdin_charges_e": {"H86": 0.43, "O88": -0.73, "mean of all atoms": 0.04}, "homo_lumo_gap_eV": {"r²SCAN+rVV10": 7.22, "HSE06-D3(BJ)": 7.97}}]}, "structures": {"about": "Positions in Å of the reacting groups and the atoms that hold them, with the vacuum along +z. The minima and saddles are r²SCAN+rVV10's. The slab is periodic in its plane, so two bonded atoms may be printed a cell apart.", "the path's start": "Si33 -0.04 5.43 12.48; Si36 2.75 2.79 12.34; Si41 4.15 6.77 13.66; Si48 1.36 4.04 13.80; Si49 2.71 5.53 15.02; Si56 0.50 2.18 14.97; O80 1.75 6.65 15.78; O82 3.48 4.64 16.19; O85 -0.39 5.02 16.53; H86 0.16 4.55 17.19; H87 0.07 5.86 16.44; O88 1.63 3.87 18.21; H89 1.63 2.92 18.35; H90 2.35 4.03 17.57", "the saddle": "Si33 0.08 5.37 12.52; Si36 2.70 2.76 12.31; Si41 4.12 6.86 13.80; Si48 1.62 4.12 13.86; Si49 3.10 6.78 15.89; Si56 0.51 2.27 14.81; O80 3.06 8.31 16.49; O82 3.92 5.73 16.92; O85 1.54 6.33 16.30; H86 1.53 4.96 16.97; H87 0.90 7.06 16.36; O88 2.03 4.08 17.18; H89 1.99 3.68 16.26; H90 2.96 4.49 17.22", "the path's end": "Si33 0.02 5.44 12.47; Si36 2.73 2.69 12.24; Si41 4.12 6.85 13.83; Si48 1.41 3.95 13.68; Si49 3.03 6.63 15.92; Si56 0.50 2.22 14.96; O80 2.89 8.19 16.44; O82 3.90 5.69 16.95; O85 1.49 6.09 16.07; H86 1.57 3.93 17.18; H87 0.88 6.78 16.36; O88 2.29 3.30 17.26; H89 2.49 4.65 14.42; H90 3.06 3.89 17.29"}, "run_times": ["relaxations with the learned potential PET-MAD and D3(BJ), 2 runs (81 to 84 atoms): 64 to 135 s each on 8 vCPUs (AMD EPYC, Intel Xeon).", "r²SCAN+rVV10 relaxation, with the learned potential PET-MAD choosing the steps, 21 runs (81 to 90 atoms): 33 to 130 s each on 16 vCPUs (AMD EPYC, Intel Xeon, Intel Xeon 6975P-C).", "r²SCAN+rVV10 single point, with a search for lower electronic states, 24 runs (81 to 90 atoms): 48 to 205 s each on 16 vCPUs (AMD EPYC, AMD EPYC 9755, Intel Xeon, Intel Xeon 6975P-C).", "search for the lowest product with the learned potential PET-MAD and D3(BJ), 3 runs (84 to 90 atoms): 176 to 555 s each on 16 vCPUs (AMD EPYC).", "r²SCAN+rVV10 relaxation of a molecule in the DFT code, with the learned potential PET-MAD choosing the steps, 2 runs (3 atoms): 9 to 32 s each on 8 vCPUs (AMD EPYC, Intel Xeon).", "r²SCAN+rVV10 single point of a molecule in the DFT code, with a search for lower electronic states, 2 runs (3 atoms): 13 to 54 s each on 8 vCPUs (AMD EPYC, Intel Xeon).", "search for the step's paths with the learned potential PET-MAD and D3(BJ) (90 atoms): 9,229 s on 16 vCPUs (Intel Xeon).", "starts for a second search with the learned potential PET-MAD and D3(BJ) (90 atoms): 167 s on 8 vCPUs (Intel Xeon).", "searches for saddles and their ends with a learned potential, and not DFT (90 atoms): 222 s on one shared H100.", "single points on a second search's paths with the learned potential PET-MAD and D3(BJ) (90 atoms): 84 s on 4 vCPUs (Intel Xeon).", "r²SCAN+rVV10 search for saddles and their ends in the DFT code, with the learned potential PET-MAD choosing the steps (90 atoms): 6,175 s on 16 vCPUs (Intel Xeon).", "first guesses at the step's saddles with the learned potential PET-MAD and D3(BJ) (87 atoms): 313 s on 16 vCPUs (AMD EPYC).", "relaxations with a learned potential, and not DFT (87 atoms): 41 s on one shared H100.", "checks of the proposed structures with the learned potential PET-MAD and D3(BJ) (87 atoms): 20 s on 8 vCPUs (AMD EPYC).", "rev-vdW-DF2 single point of a molecule in the DFT code, with a search for lower electronic states, 2 runs (3 atoms): 9 to 26 s each on 8 vCPUs (AMD EPYC, Intel Xeon).", "RPBE single point of a molecule in the DFT code, with a search for lower electronic states, 2 runs (3 atoms): 6 to 16 s each on 8 vCPUs (AMD EPYC, Intel Xeon).", "HSE06-D3(BJ) single point of a molecule in the DFT code, with a search for lower electronic states, 2 runs (3 atoms): 11 to 24 s each on 8 vCPUs (AMD EPYC, Intel Xeon).", "rev-vdW-DF2 single point, with a search for lower electronic states, 2 runs (84 to 90 atoms): 56 to 59 s each on 16 vCPUs (Intel Xeon, Intel Xeon 6975P-C).", "RPBE single point, with a search for lower electronic states, 2 runs (84 to 90 atoms): 46 to 48 s each on 16 vCPUs (Intel Xeon, Intel Xeon 6975P-C).", "HSE06-D3(BJ) single point, with a search for lower electronic states (84 atoms): 615 s on 16 vCPUs (AMD EPYC 9755).", "rev-vdW-DF2 single points on 4 structures in the DFT code, with a search for lower electronic states (90 atoms): 519 s on 16 vCPUs (Intel Xeon).", "RPBE single points on 4 structures in the DFT code, with a search for lower electronic states (90 atoms): 276 s on 16 vCPUs (Intel Xeon 6975P-C).", "HSE06-D3(BJ) single points on 4 structures in the DFT code, with a search for lower electronic states (90 atoms): 1,187 s on 16 vCPUs (AMD EPYC).", "r²SCAN+rVV10 force constants by finite differences in the DFT code, 6 runs (84 to 90 atoms): 441 to 1,997 s each on 16 vCPUs (AMD EPYC, Intel Xeon, Intel Xeon 6975P-C).", "r²SCAN+rVV10 force constants by finite differences in the DFT code, 2 runs (3 atoms): 32 to 57 s each on 8 vCPUs (AMD EPYC, AMD EPYC 9755).", "search for adsorbed complexes with the learned potential PET-MAD and D3(BJ), 2 runs (90 atoms): 525 to 915 s each on 16 vCPUs (AMD EPYC, Intel Xeon).", "HSE06-D3(BJ) single point, with a search for lower electronic states (90 atoms): 28 s on one H100.", "ωB97M-V single point, with a search for lower electronic states (90 atoms): 44 s on one H100.", "single points of a molecule or a capped cluster in HSE06-D3(BJ), ωB97M-V, r²SCAN+rVV10, in a triple-zeta basis, in the DFT code, 7 runs (3 to 28 atoms): 2 to 55 s each on 8 vCPUs (AMD EPYC, AMD EPYC 9755, Intel Xeon).", "CCSD(T) of a molecule or a capped cluster in a triple-zeta basis, with MP2 in a quadruple-zeta one, in the DFT code, 2 runs (22 to 25 atoms): 108 to 203 s each on 16 vCPUs (AMD EPYC).", "CCSD(T) of a molecule or a capped cluster in a triple-zeta basis, with MP2 in a quadruple-zeta one, in the DFT code, 2 runs (3 atoms): 3 to 6 s each on 8 vCPUs (AMD EPYC, AMD EPYC 9755).", "CCSD(T) of a molecule or a capped cluster in a triple-zeta basis, with MP2 in a quadruple-zeta one, in the DFT code, 3 runs (28 atoms): 204 to 448 s each on 32 vCPUs (AMD EPYC 9755, Intel Xeon)."]}